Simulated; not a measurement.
{"formula": "Cs2ThCl4F2", "space_group": "C2/m", "property": "Bader charges", "method": {"name": "r²SCAN+rVV10, with Bader's analysis of the density", "program": "our DFT code", "known_error": "In our tests on over 100 crystals, our DFT code's and VASP's mean charges of an element differed by 0.01 e in the median, and by about 0.3 e at most, in perchlorates, where our DFT code's match a calculation with all the electrons."}, "notes": ["A Bader charge is not an oxidation state: in a salt it's usually smaller, and in an alloy it also counts how the atoms share the space.", "Our own script averages the atoms' charges, and gives any maximum of the density on a bond between two like atoms of a non-metal or metalloid to those atoms.", "The values leave out spin–orbit coupling.", "The remaining notes are on the crystal's structure and ground state.", "The gap of a halide in r²SCAN+rVV10 is typically 25 to 35% too narrow, by our tests."], "structure": {"cell": {"a": 12.015, "b": 7.74, "c": 5.846, "beta": 100.33}, "sites": [["Cs", "4i", 0.3356, 0, 0.6788], ["Th", "2a", 0, 0, 0], ["Cl", "8j", 0.1032, 0.2556, 0.7923], ["F", "4i", 0.1416, 0, 0.2833]], "relaxed_in": "r²SCAN+rVV10", "starting_structure": "a calculated one, made by putting other elements into a structure from the Materials Project or the Crystallography Open Database and relaxing it with the learned potential PET-OMat"}, "values": {"mean_charges_e": {"Cs": 0.89, "Th": 2.75, "Cl": -0.75, "F": -0.76}, "mean_basin_volumes_Å3": {"Cs": 37.0, "Th": 19.6, "Cl": 33.9, "F": 19.0}}, "ground_state": {"method": "r²SCAN+rVV10", "program": "our DFT code", "energy_above_hull_meV_per_atom": 63, "magnetic_order": "none"}, "run_times": {"this_property": ["Our DFT code, r²SCAN+rVV10 single point with Bader charges (9 atoms, 150 k-points): 48 s on 4 vCPUs (Intel Xeon)."]}}